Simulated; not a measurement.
{"material": "amorphous Al₁O₁.₀₉N₀.₂₇ on GaN", "family": "amorphous insulators on GaN and silicon carbide", "design": {"channel": "GaN", "host": "Al", "guest": null, "share": 0.5, "nitrogen": 0.2}, "what": "one cell of amorphous Al₁O₁.₀₉N₀.₂₇", "formula": "Al55N15O60", "method": "Quenched from the melt with the learned potential PET-MAD, which also gave the vibrations, and relaxed with its cell in r²SCAN (our DFT code). The gap with vibrations is from one snapshot, so its difference from the gap at rest is noisy. A gap is at Γ. It passes over one filled level for every 20 anions, and up to as many empty ones that are spread over fewer than ten atoms. Our DFT code is version 0.2.0, and VASP is version 6.6.1, in our patched build r10. PET-MAD gives forces in two ways, as the gradient of its energy and by a quicker direct prediction, which needn't agree with it. This cell was quenched with the gradient, and the glasses in the method's own check against measurements with the direct forces. The optical permittivity is from r²SCAN in VASP.", "check_against_measurements": {"summary": "Barriers for holes were compared with 18 photoemission values from three groups, mostly of simple oxides on GaN. A change of insulator within one group's values was 0.63 eV off, against 1.03 eV for predicting no change, but among the metal oxides alone it was hardly better than predicting no change. Barriers for electrons failed the same check (1.6 eV off, no better than no change), and oxynitrides, the interface's own dipole and the other properties are unchecked.", "properties": {"barrier for holes": {"bar": "missed, with an error in a change of 0.63 eV, where 0.5 was allowed and predicting no change gives 1.03", "least_change_taken_as_resolved": "0.65 eV"}}, "failed": {"barrier for electrons": "an error in a change of 1.63 eV, against a bar of 0.50 and 1.60 for predicting no change"}}, "known_limit": "Against 12 measured cases on GaN and SiC, ten of this method's conduction edges were within about 0.8 eV, as often high as low. MgO's was about 3 eV too low, and that of an oxide of Al and Ti 1.5 eV too high. So a change in the barrier for electrons between insulators was no better than predicting none.", "caveats": ["By our own rule, a cell is partly crystallised if its cations' strongest Bragg peak is over half a perfect crystal's. Glassy ones have 0.15 to 0.4 of it, and some lie between.", "The hybrid's gaps of these glasses can miss those of real films by about 2 eV either way. Silica's is 9.9 eV against a measured 8.9 (Afanas'ev and Stesmans, 2000), and MgO's barriers on GaN are 2.3 eV for holes and 0.1 for electrons, against a measured 1.2 and 2.8 (Supardan and colleagues, 2019)."], "quench_ps": 14.4, "partly_crystallised": false, "density_g_cm3": 2.881, "optical_permittivity_zz": 2.948, "gap_ev": {"r2scan": 3.783, "hse06": 4.657, "dielectric_dependent_pbe0": 6.165, "dielectric_dependent_pbe0_with_vibrations": 5.873}, "cations": {"Al": {"anions_around": 4.236, "median_bond_angstrom": 1.818}}, "largest_force_left_ev_angstrom": 0.031, "structure_from_learned_potential": {"lattice_angstrom": [[11.526, 0.0, 0.0], [0.0, 11.526, 0.0], [0.0, 0.0, 11.526]], "sites_fractional": [["O", 0.9684, 0.732, 0.9459], ["O", 0.73, 0.3147, 0.149], ["O", 0.2537, 0.4143, 0.9792], ["O", 0.3794, 0.5995, 0.1368], ["Al", 0.4137, 0.2771, 0.4054], ["O", 0.4795, 0.7548, 0.5147], ["O", 0.6508, 0.1868, 0.5728], ["Al", 0.9649, 0.6216, 0.071], ["O", 0.3762, 0.9435, 0.8493], ["Al", 0.1049, 0.6972, 0.8871], ["Al", 0.0825, 0.4654, 0.2454], ["Al", 0.6222, 0.9565, 0.0985], ["Al", 0.3841, 0.3342, 0.9447], ["Al", 0.9674, 0.5369, 0.4583], ["Al", 0.8485, 0.821, 0.0039], ["Al", 0.6695, 0.6153, 0.977], ["N", 0.5239, 0.3878, 0.003], ["O", 0.1114, 0.8084, 0.322], ["Al", 0.9673, 0.6916, 0.6632], ["Al", 0.743, 0.0492, 0.8998], ["O", 0.0771, 0.9678, 0.5269], ["O", 0.0337, 0.5278, 0.9304], ["O", 0.6258, 0.3156, 0.7564], ["O", 0.0666, 0.3147, 0.2793], ["Al", 0.3468, 0.7956, 0.5807], ["Al", 0.2293, 0.6219, 0.6713], ["O", 0.7669, 0.9164, 0.1214], ["Al", 0.4705, 0.0628, 0.8912], ["O", 0.0799, 0.0798, 0.3207], ["O", 0.6893, 0.6896, 0.5437], ["O", 0.4231, 0.3638, 0.7959], ["Al", 0.3571, 0.0184, 0.7109], ["O", 0.7219, 0.7442, 0.3026], ["O", 0.5, 0.5452, 0.6053], ["Al", 0.5787, 0.3783, 0.1493], ["Al", 0.1116, 0.2114, 0.4005], ["O", 0.853, 0.9396, 0.9018], ["Al", 0.6432, 0.1098, 0.4369], ["N", 0.8564, 0.3546, 0.8126], ["O", 0.945, 0.2015, 0.4362], ["Al", 0.2844, 0.3104, 0.2258], ["Al", 0.88, 0.958, 0.7493], ["O", 0.1596, 0.039, 0.9867], ["O", 0.6689, 0.4943, 0.2184], ["N", 0.6085, 0.971, 0.5203], ["O", 0.2477, 0.6554, 0.9373], ["Al", 0.4504, 0.7306, 0.087], ["O", 0.9519, 0.4986, 0.1714], ["Al", 0.5031, 0.6492, 0.7338], ["N", 0.3547, 0.7068, 0.7254], ["N", 0.7607, 0.0781, 0.7416], ["O", 0.7934, 0.3446, 0.5885], ["Al", 0.8257, 0.8346, 0.2452], ["O", 0.3782, 0.1748, 0.9558], ["Al", 0.1315, 0.3576, 0.6359], ["O", 0.0174, 0.0212, 0.7491], ["O", 0.6125, 0.1011, 0.1518], ["Al", 0.5576, 0.6275, 0.4841], ["N", 0.8029, 0.5378, 0.0112], ["N", 0.6018, 0.9828, 0.9401], ["Al", 0.8043, 0.4532, 0.1549], ["Al", 0.383, 0.9176, 0.2076], ["Al", 0.6222, 0.0585, 0.6555], ["O", 0.1367, 0.2147, 0.5617], ["O", 0.7854, 0.1629, 0.9895], ["O", 0.9009, 0.7491, 0.1411], ["O", 0.7502, 0.1263, 0.3286], ["Al", 0.1127, 0.0719, 0.6277], ["Al", 0.1072, 0.3841, 0.9214], ["O", 0.9125, 0.1493, 0.1835], ["N", 0.0024, 0.424, 0.568], ["Al", 0.8909, 0.3361, 0.4727], ["Al", 0.7491, 0.7038, 0.6924], ["N", 0.4511, 0.306, 0.2303], ["O", 0.9067, 0.9365, 0.3337], ["O", 0.717, 0.7577, 0.9364], ["Al", 0.2532, 0.5521, 0.0586], ["Al", 0.6355, 0.64, 0.2425], ["O", 0.3764, 0.0594, 0.1532], ["Al", 0.8821, 0.508, 0.8776], ["Al", 0.0585, 0.9396, 0.3821], ["Al", 0.6043, 0.8249, 0.5689], ["N", 0.8555, 0.5862, 0.7274], ["O", 0.1269, 0.3389, 0.7819], ["O", 0.8683, 0.8139, 0.6873], ["O", 0.1251, 0.6336, 0.1253], ["Al", 0.1394, 0.9898, 0.8485], ["O", 0.517, 0.6105, 0.3377], ["O", 0.5895, 0.6615, 0.0981], ["O", 0.3031, 0.8151, 0.1285], ["Al", 0.9056, 0.0963, 0.3285], ["Al", 0.7592, 0.1662, 0.1575], ["O", 0.9952, 0.6784, 0.5138], ["Al", 0.0459, 0.2236, 0.1489], ["Al", 0.8838, 0.4335, 0.6755], ["O", 0.0861, 0.5534, 0.3668], ["N", 0.4893, 0.1086, 0.7378], ["O", 0.2188, 0.0711, 0.7404], ["Al", 0.4916, 0.262, 0.6966], ["O", 0.429, 0.3042, 0.5632], ["Al", 0.3219, 0.7872, 0.8647], ["N", 0.6081, 0.7809, 0.7277], ["O", 0.2643, 0.2496, 0.3677], ["N", 0.4915, 0.1316, 0.3861], ["O", 0.2255, 0.7085, 0.5438], ["O", 0.2477, 0.4749, 0.6233], ["O", 0.1705, 0.8388, 0.8519], ["O", 0.5896, 0.5669, 0.8408], ["O", 0.3799, 0.4486, 0.4085], ["Al", 0.7472, 0.2456, 0.6945], ["Al", 0.1993, 0.7405, 0.2113], ["Al", 0.2705, 0.111, 0.0502], ["O", 0.2054, 0.2173, 0.1342], ["Al", 0.4429, 0.9902, 0.4569], ["N", 0.014, 0.296, 0.0146], ["O", 0.0955, 0.6542, 0.737], ["O", 0.3759, 0.9093, 0.3511], ["O", 0.515, 0.8638, 0.1512], ["O", 0.4638, 0.7604, 0.936], ["N", 0.3531, 0.9487, 0.5782], ["O", 0.2365, 0.4556, 0.2059], ["O", 0.2695, 0.6656, 0.3256], ["Al", 0.4849, 0.1487, 0.2262], ["Al", 0.1412, 0.6875, 0.4206], ["O", 0.8618, 0.4561, 0.3852], ["Al", 0.3849, 0.4508, 0.5607], ["Al", 0.3691, 0.5559, 0.2932], ["Al", 0.8866, 0.2656, 0.9371], ["Al", 0.5918, 0.8327, 0.8789], ["Al", 0.5655, 0.4145, 0.856]]}, "structure_after_r2scan": {"lattice_angstrom": [[11.442, -0.066, -0.154], [-0.066, 11.48, 0.011], [-0.154, 0.011, 11.647]], "sites_fractional": [["O", 0.9684, 0.7313, 0.9466], ["O", 0.7298, 0.3144, 0.1503], ["O", 0.2539, 0.4141, 0.9812], ["O", 0.3801, 0.6013, 0.1383], ["Al", 0.4176, 0.2779, 0.4059], ["O", 0.4758, 0.7527, 0.5149], ["O", 0.6497, 0.1873, 0.5756], ["Al", 0.9649, 0.6219, 0.0705], ["O", 0.3757, 0.9415, 0.8467], ["Al", 0.1019, 0.6933, 0.885], ["Al", 0.0844, 0.4673, 0.2455], ["Al", 0.6231, 0.9569, 0.0983], ["Al", 0.3828, 0.3338, 0.944], ["Al", 0.9666, 0.5368, 0.4573], ["Al", 0.8507, 0.8219, 0.0036], ["Al", 0.6677, 0.6156, 0.9788], ["N", 0.5249, 0.3874, 0.0024], ["O", 0.1124, 0.8085, 0.3212], ["Al", 0.9657, 0.6931, 0.6588], ["Al", 0.7434, 0.049, 0.9008], ["O", 0.0771, 0.9656, 0.5273], ["O", 0.0338, 0.5285, 0.9277], ["O", 0.6242, 0.3184, 0.7563], ["O", 0.0702, 0.3154, 0.2772], ["Al", 0.3463, 0.7946, 0.5823], ["Al", 0.2269, 0.62, 0.6702], ["O", 0.7693, 0.9176, 0.1197], ["Al", 0.469, 0.0629, 0.8912], ["O", 0.0818, 0.08, 0.3243], ["O", 0.6869, 0.6905, 0.5466], ["O", 0.4203, 0.3615, 0.7968], ["Al", 0.3569, 0.0166, 0.709], ["O", 0.7275, 0.744, 0.3012], ["O", 0.4991, 0.5453, 0.606], ["Al", 0.5778, 0.3779, 0.1494], ["Al", 0.114, 0.2131, 0.401], ["O", 0.855, 0.9408, 0.9024], ["Al", 0.6459, 0.1104, 0.4404], ["N", 0.8557, 0.3547, 0.8106], ["O", 0.9486, 0.2044, 0.4347], ["Al", 0.2837, 0.3091, 0.2273], ["Al", 0.8781, 0.9596, 0.7511], ["O", 0.1594, 0.0378, 0.9822], ["O", 0.6702, 0.4949, 0.2157], ["N", 0.6081, 0.9713, 0.5228], ["O", 0.2462, 0.6549, 0.938], ["Al", 0.4512, 0.7315, 0.087], ["O", 0.9518, 0.5003, 0.1722], ["Al", 0.5022, 0.6473, 0.733], ["N", 0.3538, 0.7058, 0.7259], ["N", 0.7607, 0.0798, 0.7447], ["O", 0.7942, 0.3433, 0.5886], ["Al", 0.8294, 0.8346, 0.242], ["O", 0.3766, 0.1738, 0.9553], ["Al", 0.1315, 0.3571, 0.6373], ["O", 0.0166, 0.0221, 0.7461], ["O", 0.6127, 0.1006, 0.1532], ["Al", 0.5547, 0.6268, 0.4845], ["N", 0.8026, 0.5365, 0.0087], ["N", 0.6016, 0.9825, 0.9407], ["Al", 0.804, 0.4538, 0.1522], ["Al", 0.3844, 0.9179, 0.2072], ["Al", 0.6203, 0.0596, 0.6572], ["O", 0.1389, 0.2158, 0.5623], ["O", 0.7831, 0.1644, 0.9905], ["O", 0.9036, 0.7503, 0.1392], ["O", 0.7515, 0.1251, 0.3327], ["Al", 0.111, 0.072, 0.6266], ["Al", 0.1061, 0.3841, 0.9201], ["O", 0.9126, 0.1491, 0.1849], ["N", 0.0023, 0.4255, 0.5693], ["Al", 0.8895, 0.3355, 0.4742], ["Al", 0.748, 0.7037, 0.6945], ["N", 0.4513, 0.3065, 0.2311], ["O", 0.9086, 0.9365, 0.3321], ["O", 0.7165, 0.7579, 0.9381], ["Al", 0.253, 0.5528, 0.0583], ["Al", 0.6371, 0.6397, 0.2434], ["O", 0.377, 0.0597, 0.1526], ["Al", 0.8796, 0.5095, 0.8758], ["Al", 0.0605, 0.9389, 0.3829], ["Al", 0.6023, 0.8247, 0.5708], ["N", 0.8548, 0.5862, 0.7262], ["O", 0.1265, 0.3402, 0.7821], ["O", 0.8678, 0.815, 0.6884], ["O", 0.1259, 0.6313, 0.1262], ["Al", 0.1403, 0.9885, 0.8448], ["O", 0.5197, 0.6106, 0.3374], ["O", 0.591, 0.6628, 0.0988], ["O", 0.3015, 0.8155, 0.1286], ["Al", 0.9074, 0.0967, 0.3293], ["Al", 0.7594, 0.1667, 0.1569], ["O", 0.9926, 0.6792, 0.5114], ["Al", 0.045, 0.2259, 0.1481], ["Al", 0.8854, 0.4345, 0.675], ["O", 0.0861, 0.5516, 0.3686], ["N", 0.4892, 0.1086, 0.7394], ["O", 0.2198, 0.0699, 0.7382], ["Al", 0.4883, 0.2622, 0.698], ["O", 0.4275, 0.3033, 0.5636], ["Al", 0.3204, 0.7852, 0.8636], ["N", 0.6072, 0.7807, 0.7286], ["O", 0.2664, 0.2495, 0.3683], ["N", 0.4936, 0.1327, 0.3864], ["O", 0.2247, 0.7059, 0.5433], ["O", 0.2478, 0.4734, 0.6222], ["O", 0.1684, 0.8369, 0.8488], ["O", 0.5879, 0.5667, 0.8419], ["O", 0.3836, 0.4497, 0.409], ["Al", 0.7464, 0.2493, 0.6974], ["Al", 0.1999, 0.741, 0.2121], ["Al", 0.2698, 0.1113, 0.0496], ["O", 0.2045, 0.2147, 0.1347], ["Al", 0.4433, 0.9906, 0.4569], ["N", 0.0131, 0.2979, 0.0139], ["O", 0.0942, 0.653, 0.7345], ["O", 0.3775, 0.9109, 0.3489], ["O", 0.5161, 0.8646, 0.1526], ["O", 0.4627, 0.7605, 0.9376], ["N", 0.3549, 0.9481, 0.5769], ["O", 0.2389, 0.4559, 0.2083], ["O", 0.2708, 0.665, 0.3257], ["Al", 0.4869, 0.149, 0.228], ["Al", 0.143, 0.687, 0.4182], ["O", 0.8598, 0.454, 0.3851], ["Al", 0.3832, 0.4495, 0.5593], ["Al", 0.369, 0.555, 0.2918], ["Al", 0.8832, 0.2672, 0.9366], ["Al", 0.5904, 0.832, 0.879], ["Al", 0.5647, 0.4133, 0.8572]]}, "run_times": ["r²SCAN and HSE06 on the channel's crystal in our DFT code (4 atoms): 11 s on 16 vCPUs (Intel Xeon).", "melt and quench of the insulator on the channel with PET-MAD, 10 runs (311 atoms): 803 to 2,347 s each on 16 vCPUs (AMD EPYC, Intel Xeon).", "r²SCAN relaxation of the stack in our DFT code, 10 runs (401 atoms): 290 to 857 s each on 16 vCPUs (AMD EPYC, Intel Xeon).", "melt, quench and vibrations of the glass with PET-MAD, on its energy's gradient, 6 runs (130 atoms): 3,386 to 4,934 s each on 4 vCPUs (Intel Xeon).", "r²SCAN relaxation of the glass in our DFT code, 6 runs (130 atoms): 61 to 313 s each on 16 vCPUs (AMD EPYC, Intel Xeon).", "levels of the glass in our DFT code, once with HSE06 and twice with dielectric-dependent PBE0, 6 runs (130 atoms): 132 to 241 s each on 16 vCPUs (AMD EPYC)."]}